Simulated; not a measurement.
{"formula": "Sr2CaRh2", "space_group": "Immm", "property": "electric field gradients and quadrupole couplings", "method": {"name": "r²SCAN", "program": "dft", "known_error": "In our tests on 74 crystals, 83 quadrupole couplings of various elements lay typically 10% from the measured ones, and within 25% four times in five, though small ones can be far off."}, "notes": ["The gradients are for atoms at rest. Vzz is the tensor's principal value of largest size. A coupling is the size of eQVzz/h, for the isotope's tabulated quadrupole moment Q (Stone, IAEA, INDC(NDS)-0833, 2021)."], "caution": "Some of these results are doubtful; see the notes after them.", "values": {"sites": {"Sr": {"Vzz_1e21_V_per_m2": -2.71, "asymmetry": 0.82, "isotope": "87Sr", "quadrupole_coupling_size_MHz": 20.0, "highest_NQR_line_MHz": 3.14}, "Ca": {"Vzz_1e21_V_per_m2": 4.91, "asymmetry": 0.59, "Vzz_axis": "along c", "isotope": "43Ca", "quadrupole_coupling_size_MHz": 4.84, "highest_NQR_line_MHz": 0.999}, "Rh": {"Vzz_1e21_V_per_m2": 2.28, "asymmetry": 0.67}}}, "structure": {"cell": {"a": 4.45, "b": 6.36, "c": 9.431}, "sites": [["Sr", "4i", 0, 0, 0.3042], ["Ca", "2b", 0, 0.5, 0.5], ["Rh", "4g", 0, 0.2931, 0]], "relaxed_in": "r²SCAN", "starting_structure": "a calculated one from the Alexandria database"}, "ground_state": {"method": "r²SCAN", "program": "dft", "energy_above_hull_meV_per_atom": 59, "magnetic_order": "none"}, "notes_on_the_results": {"notes": ["At Sr and Rh, a coarser mesh of k-points may change the gradient by up to a quarter, or by 0.04 × 10²¹ V/m² where it is small.", "Where the asymmetry is near 1, Vzz's sign and axis say little."]}, "run_times": {"this_property": ["r²SCAN single point with electric field gradients (5 atoms, 3,200 k-points): 19 s on 16 vCPUs (AMD EPYC).", "r²SCAN single point with electric field gradients (5 atoms, 1,536 k-points): 22 s on 4 vCPUs (AMD EPYC).", "Together these used 6.5 vCPU-minutes."]}}